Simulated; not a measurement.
{"formula": "Sr4Hf3SnO12", "space_group": "P-1", "property": "point defect", "of": {"defect": "Al on Sn's site"}, "method": {"name": "r²SCAN supercell at one k-point, searched from several starting structures in PBEsol, corrected for its size, and set against HSE06's band edges", "program": "VASP 6.6.1, with our DFT code for the band edges and the permittivity, and pydefect 0.10.1 for the correction", "known_error": "Twenty-four acceptors' levels were 0.26 eV from measured ones on average, and mostly too deep, and localised holes were up to 0.8 eV too deep; formation energies were 0.5 eV off for Schottky and Frenkel pairs, nearly all in halides, and a like calculation of neutral oxygen vacancies was 0.8 eV off."}, "notes": ["Charges from +3 to −1 were calculated, in a supercell of 80 atoms whose images lie 11.5 Å apart. There, at one mean-value k-point, away from Γ, VASP relaxed 17 defect structures with PBEsol, and then, with r²SCAN, the best at each charge that the defect held. A relaxation stops, often at its first step in the second functional, once it is predicted to gain under 4 meV more in the first or 8 meV in the second, and that gain is counted. One that runs out of steps may have up to 50 meV left. The size correction (after Kumagai and Oba) uses a static permittivity of 23 to 28 by axis.", "Each charge's spin was chosen at a k-point that splits degenerate levels, and in PBEsol unless another came close there, so a higher one may be the true one. Only the nearest neighbours are listed, so longer bonds may be left out. HSE06 often makes so wide a gap too narrow, by a few tenths of an eV or, in the widest, by over 2 eV, so levels may lie further from one edge or both than is given, and one just inside the true gap may be missed. The edges' error also passes into the formation energies of charged states, and of those with a shallow or localised carrier.", "The remaining notes are on the crystal's structure and ground state.", "The gap in r²SCAN is typically 20 to 30% too narrow, by our tests."], "caution": "Some of these results are doubtful; see the notes after them.", "values": {"host_band_gap_eV": 5.93, "stable_charges": [0, -1], "further_charges_may_be_stable": true, "transition_levels": [{"charges": "0/-1", "above_valence_band_eV": 1.08, "below_conduction_band_eV": 4.85, "kind": "hole localised at the defect"}], "formation_energy_with_fermi_level_at_valence_band_top_eV": {"0": 1.61, "-1": 2.69}, "formation_energy_with_fermi_level_in_mid_gap_eV": -0.27, "growth_for_these_energies": {"favours_the_defect": "most", "chemical_potentials_from_elements_at_0_K_eV": {"Al": -7.05, "Sn": -4.35}, "in_equilibrium_with": ["O₂ gas at 1000 K and 1 bar", "solid SrHfO₃ from the Materials Project", "solid Sr₃Al₄O₉ (structure by analogy)", "solid Sr₁₀Al₆O₁₉ from the Materials Project"]}, "unpaired_electrons": {"0": 1, "-1": 0}, "capture_of_a_carrier": {"charge_before": 0, "captures": "electron", "zero_phonon_line_eV": 4.85, "relaxation_energy_eV": 1.16, "mean_phonon_energy_meV": 56, "huang_rhys_factor": 20.8, "classical_barrier_to_nonradiative_capture_eV": 2.92, "emission_peak_if_radiative_eV": 3.68, "emission_width_at_300_K_eV": 0.67}}, "structure": {"cell": {"a": 5.757, "b": 5.779, "c": 8.146, "alpha": 90.03, "beta": 90.02, "gamma": 90.03}, "sites": [["Sr", "2i", 0.0061, 0.5249, 0.2511], ["Sr", "2i", 0.4955, 0.0256, 0.2514], ["Hf", "1a", 0, 0, 0], ["Hf", "1b", 0, 0, 0.5], ["Hf", "1e", 0.5, 0.5, 0], ["Sn", "1h", 0.5, 0.5, 0.5], ["O", "2i", 0.0668, 0.0145, 0.7498], ["O", "2i", 0.215, 0.285, 0.035], ["O", "2i", 0.2227, 0.2787, 0.4638], ["O", "2i", 0.2792, 0.7775, 0.4647], ["O", "2i", 0.2851, 0.7848, 0.0346], ["O", "2i", 0.4323, 0.5134, 0.749]], "relaxed_in": "r²SCAN", "starting_structure": "a guess, made by putting other elements into another crystal's structure, and relaxing or resizing it with learned potentials"}, "ground_state": {"method": "r²SCAN", "program": "our DFT code", "energy_above_hull_meV_per_atom": 0, "magnetic_order": "none"}, "notes_on_the_results": {"notes": ["Aligned by the mean electrostatic potential, HSE06's valence-band top lies 0.75 eV below r²SCAN's, and its conduction-band bottom 0.25 eV above r²SCAN's, whose gap is 4.93 eV with the supercell's settings. These values leave out spin–orbit coupling, which hardly changes the ground state's gap. Unless it is said below, a deep level stays put while those edges move, so its depth changes by that edge's shift.", "At the level (0/−1) the hole is localised on a single O (one with 1 Al, 1 Hf and 4 Sr neighbours). Its energy is taken from the orbital that it empties, in the distorted cell with that orbital filled, since r²SCAN would spread it out, and moves with the valence-band top from r²SCAN to HSE06.", "At a charge of −1, it has 6 O at 1.98 Å, where Sn had 6 O at 2.07 Å. At a charge of +1, with two unpaired electrons and 61% of the atoms' spin on six O, it has 6 O at 1.95 Å, where Sn had 6 O at 2.07 Å. At a charge of +2, with one unpaired electron and 56% of the atoms' spin on four O, it has 6 O at 1.80 to 2.08 Å, where Sn had 6 O at 2.07 Å, and lies 0.3 Å off the site, and one O atom has moved 1.0 Å off its site, and two O have formed a bond of 1.49 Å. At a charge of 0 the defect has the localised hole. 58% of its orbital is on one O, with 21% on another O nearby. The first O's bond to Al, of 1.99 Å, shortens by 0.02 Å, its bond to Hf, of 2.07 Å, lengthens by 0.19 Å, and its 4 bonds to Sr, of 2.65 to 3.07 Å, change by between −0.02 and +0.17 Å.", "At a charge of 0 the defect can capture an electron from the conduction-band bottom, which frees 4.85 eV. The atoms then move, by 2.6 amu^½ Å in mass-weighted distance, and give 1.16 eV to phonons, so the emission peaks at 3.68 eV. Of that relaxation, 0.40 eV is the correction for the cell's size, mostly for the ions' polarisation beyond it. The motion and its forces are only those within the cell. By the forces that set off that motion, the phonons' mean energy is 56 meV, and so the Huang–Rhys factor is 21. That makes the band 0.60 eV wide at half its height in the cold, and 0.67 eV at 300 K. The two states' parabolas cross 2.9 eV up, which is the classical barrier to capture without light. Any error in HSE06's gap passes into these energies. Stiff modes rule the phonons' mean energy, so the Huang–Rhys factor is a lower bound. The electron is taken from its band's edge, though by this method it first traps itself in this crystal, by 0.69 eV, which would lower the zero-phonon line by as much. In our tests in GaN, this method's emission peaks were 0.15 to 0.9 eV too low.", "At a charge of +2 the last hole lies on the host, is repelled by the defect, and is bound by less than the valence-band top moves from r²SCAN to HSE06, so that charge isn't counted. At a charge of +1, but for the move of the valence-band top to HSE06's, holes are bound hardly more deeply than in the perfect crystal, if at all, and may lie on the host. So that charge isn't counted. By this method a hole also traps itself in the perfect crystal, by 0.52 eV, so no more than the rest of its depth binds it to the defect. Whether a charge more positive than 0 is stable isn't known, since that turns on an energy that this method can't give.", "These numbers aren't settled, and are only for information. With the Fermi level at the valence-band top, the formation energy came out at 1.12 eV at a charge of +3, 0.13 eV at +2 and 0.81 eV at +1. Counted from the valence-band top, the runs put the level (+2/+1) at 0.68 eV and the level (+1/0) at 0.81 eV.", "O₂ is taken as no richer than at 1000 K and 1 bar, and all else is at 0 K. With the Fermi level less than 3.23 eV below the conduction-band bottom its energy is below zero, so it would form until it had pushed the Fermi level back."]}, "run_times": {"this_property": ["Our DFT code, r²SCAN single point (20 atoms, 36 k-points): 15 s on 4 vCPUs (Intel Xeon).", "Our DFT code, HSE06 single point with band energies (20 atoms, 24 k-points, bands at 2 k-points): 1.9 min on 16 vCPUs (AMD EPYC).", "Our DFT code, r²SCAN single point with band energies (20 atoms, 64 k-points, bands at 4 k-points): 11 s on 16 vCPUs (AMD EPYC).", "Our DFT code, r²SCAN DFPT Γ-point phonons, permittivity and Born charges with their ground state (20 atoms, 36 k-points, further k-points of its own for the field's response): 65 s on 16 vCPUs (AMD EPYC).", "pydefect, finite-size charge corrections, 26 runs: 2 to 4 s each on 4 vCPUs, summing to 70 s.", "Its runs, timed or not, include those on the perfect crystal, and any on an element, but not those behind its hull of competing phases."]}}